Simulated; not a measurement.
{"formula": "La5Co2", "space_group": "C2/c", "property": "magnetic ground state among collinear orders", "method": {"name": "r²SCAN", "program": "dft", "known_error": "On metals of V to Ni other than oxides and halides in our tests, it told rightly whether a magnet has a net moment or is an antiferromagnet in 82 of 96, made strong magnets' net moments 14% too large on average, and gave moments to 13 of 22 that have no magnetic order. Its competing phases and elements may have used any of our builds. Put on one zero, their energies agreed within 0.13 meV per atom in nine of ten, but about one magnetic run in fifty ended in another state."}, "notes": ["r²SCAN puts the magnetic metals Cr, Fe and Co too low in energy beside many of their compounds, so one that has been made can seem unstable, most of all where that element is among its competing phases."], "structure": {"cell": {"a": 16.585, "b": 6.858, "c": 7.046, "beta": 92.93}, "sites": [["La", "4e", 0, 0.0842, 0.25], ["La", "8f", 0.092, 0.3728, 0.883], ["La", "8f", 0.2156, 0.0705, 0.3478], ["Co", "8f", 0.1095, 0.2163, 0.5921]], "relaxed_in": "r²SCAN", "starting_structure": "a calculated one from the Alexandria database"}, "values": {"magnetic_order": "none", "kind_of_order_is_decided_in_this_method": true, "net_moment_μB_per_formula_unit": 0.0}, "ground_state": {"method": "r²SCAN", "program": "dft", "energy_above_hull_meV_per_atom": 29}, "notes_on_the_results": {"notes": ["No lower state came from starting with parallel or opposed spins."]}}